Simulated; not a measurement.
{"formula": "TbCrO4", "space_group": "I4_1/a", "property": "effective masses", "method": {"name": "r²SCAN+U without spin–orbit coupling or phonons, as the bare bands' conductivity masses, averaged over each edge's carriers at 300 K", "program": "Our DFT code and BoltzTraP2 26.3.1"}, "notes": ["A carrier's mass is the harmonic mean over directions.", "The distance to the next band is the least at one k-point, among the states within 0.1 eV of the edge.", "Real 4f levels, which are left out, can lie within the gap, and then take the place of a band edge.", "The moments are held in their order, which a real crystal may have lost at 300 K. Another order, even of nearly the same energy, can halve or double a heavy mass.", "These masses can depend strongly on the U, and with the same U two codes differed by a quarter in one of our tests. Real carriers in such a crystal may hop as small polarons, which are left out.", "Coordinates of k are in the reciprocal axes of the conventional cell.", "The remaining notes are on the crystal's structure and ground state.", "A real form can lie above another if it is made at high pressure or temperature. DFT can also misrank two forms, as r²SCAN puts rutile above anatase, and hcp Co above bcc.", "Tb is calculated as trivalent, with its 4f electrons held in the core, so their moment and levels are left out. Its PAW file is pslibrary's, regenerated with an added f projector that was set by agreement with VASP.", "Tb's filled 4f level can really lie above the anions' bands, and narrow the gap greatly.", "r²SCAN+U can choose the wrong magnetic order, or give one to a crystal that really has none."], "caution": "Some of these results are doubtful; see the notes after them.", "values": {"electron_mass_mₑ": 2.1, "electron_masses_by_direction_mₑ": {"in the ab plane": 1.6, "along c": 5.3}, "electron_density_of_states_mass_mₑ": 2.2, "effective_density_of_conduction_states_at_300_K_per_cm3": 8.1e+19, "conduction_bottom_at": "zone-boundary point k = (0, 0, 1)", "distance_to_the_next_conduction_band_of_its_spin_eV": 0.97, "hole_mass_mₑ": 5.0, "hole_masses_by_direction_mₑ": {"in the ab plane": 3.5, "along c": 42}, "hole_density_of_states_mass_mₑ": 12, "effective_density_of_valence_states_at_300_K_per_cm3": 1.1e+21, "valence_top_at": "near k = (0.07, 0.48, 0)", "distance_to_the_next_valence_band_of_its_spin_eV": 1.5}, "structure": {"origin_choice": 2, "cell": {"a": 5.014, "c": 11.286}, "sites": [["Tb", "4a", 0, 0.25, 0.125], ["Cr", "4b", 0, 0.25, 0.625], ["O", "16f", 0.1412, 0.0065, 0.2977]], "relaxed_in": "r²SCAN+U (U = 1 eV on Cr)", "starting_structure": "a calculated one from the Materials Project"}, "ground_state": {"method": "r²SCAN+U", "program": "our DFT code", "energy_above_hull_meV_per_atom": 10, "magnetic_order_without_4f_moments": "antiferromagnetic", "kind_of_order_is_decided_in_this_method": false}, "repeats": [{"of": "a calculation of effective masses", "report": ["Carrier masses, on the structure that our DFT code relaxed, by BoltzTraP2 on VASP's bands in r²SCAN+U without spin–orbit coupling, whose gap is 0.57 eV. They are averaged over the carriers in all of a band edge's valleys at 300 K, with one relaxation time. Below, k is in the reciprocal axes of the conventional cell.", "Electrons, whose edge lies at the zone-boundary point k = (0, 0, 1): 1.63 mₑ in the ab plane and 5.00 along c, with a harmonic mean of 2.10. Their density-of-states mass, with all bands and valleys, is 2.17 mₑ. At the edge's own wavevector, the next band of its spin lies 0.99 eV higher. Among the states within 0.1 eV of the edge, that vertical distance falls to about 0.95 eV.", "Holes, whose edge lies at a point near k = (0.07, 0.47, 0.01): 3.69 mₑ in the ab plane and 40.7 along c, with a harmonic mean of 5.29. Their density-of-states mass, with all bands and valleys, is 12.5 mₑ. At the edge's own wavevector, the next band of its spin lies 1.75 eV lower. Among the states within 0.1 eV of the edge, that vertical distance falls to about 1.45 eV.", "Each run chooses its own uniform k-mesh, which here has 432 points, so part of any difference from another run may be the mesh's.", "These masses can depend strongly on the U, and with the same U two codes differed by a quarter in one of our tests. Real carriers in such a crystal may hop as small polarons, which are left out.", "VASP can't search for the lowest filling of the d orbitals, so it was started from the one that our DFT code found, and kept that.", "The f projector that our DFT code uses for Tb was set by agreement with VASP, so the two codes aren't wholly independent here."], "run_times": {"this_calculation": ["Our DFT code, r²SCAN+U single point, 4 runs (12 atoms, spin-polarised): from 8 s (32 k-points, light settings) to 25 s (256 k-points) on 4 vCPUs (AMD EPYC), summing to 56 s.", "Our DFT code, r²SCAN+U search for the lowest filling of the orbitals, 2 runs (12 atoms, 16 k-points, spin-polarised, light settings): 7 to 22 s each on 4 vCPUs (AMD EPYC).", "BoltzTraP2, band interpolation and Boltzmann transport (12 atoms, 4 bands, 340 irreducible k-points): 5 s on 4 vCPUs (AMD EPYC)."]}}], "notes_on_the_results": {"notes": ["The gap of these bands, 0.47 eV, is well under HSE06's, 2.15, but HSE06 can overstate the gaps of such compounds, so either may be the nearer.", "The real crystal may be a metal, without these band edges.", "The remaining notes are on the crystal's structure and ground state.", "The crystal lies 10 meV per atom above another structure of this formula, a measured one (COD 1008092) in space group I4_1/amd.", "The magnetic order is undecided, since the lowest states are too close to rank with confidence.", "The gap depends on the order: in r²SCAN+U and on the same k-points, another state, with a net moment of 1.0 μB per formula unit, has a gap that is 0.23 eV narrower.", "In our tests on oxides of tetravalent or pentavalent Cr, so narrow a gap in r²SCAN with a U was typically a quarter of HSE06's. So it may be several times too narrow, though the only one that we could set against measurement was too wide."], "on_the_method": {"known_error": "We have no test on magnets or on bands as narrow as its holes', whose masses depend strongly on the functional and the U, and whose real carriers often hop as small polarons."}}, "run_times": {"this_property": ["Our DFT code, r²SCAN+U single point with band energies, 5 runs (12 atoms, 256 k-points, spin-polarised): from 16 s (bands at 22 k-points) to 29 s (bands at 320 k-points) on 16 vCPUs (AMD EPYC), summing to 1.9 min.", "Our DFT code, r²SCAN+U single point with band energies (12 atoms, 256 k-points, bands at 1 k-point, spin-polarised): 23 s on 4 vCPUs (AMD EPYC).", "BoltzTraP2, band interpolation and Boltzmann transport (12 atoms, 4 bands, 336 irreducible k-points): 5 s on 4 vCPUs (Intel Xeon).", "Together these used 33 vCPU-minutes."]}}